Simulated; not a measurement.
{"material": "Pbam Y₄C₅(110) on Pm-3n V₃Sn(100)", "family": "joints between two conductors", "design": {"substrate": "V3Sn", "film": "Y4C5", "fit": 1}, "method": "One abrupt interface between two stoichiometric slabs in vacuum, at 0 K, with the film strained to the substrate. Indices are on the axes of each space group's standard setting. Each crystal was relaxed beforehand in r²SCAN+rVV10 in VASP. The learned potential PET-MAD ranked its faces and endings, and with D3 chose the arrangement, and but for magnetic metals and some other magnets set the film's thinning and inner displacements and each slab's far face, which DFT holds as they are. r²SCAN+rVV10 in our DFT code (PAW, 480 eV, dipole correction) relaxed up to 6 Å on each side of the interface, and the same atoms of each slab alone, for up to three pairs of endings. The values are those of the pair with the highest work of separation less the cost of its two cuts, which is the potential's less what the bare slabs gain in DFT.", "check_against_measurements": {"summary": "The works were compared with published values for 30 pairs. The 6 pairs of solid elements, whose values rest on estimated surface energies, were 0.27 J/m² off (root mean square), but the 24 of a metal on a carbide, nitride or boride, mostly measured as liquid drops and then raised by 28% (the median by which the solid metals' calculated surface energies exceed their liquids' measured surface tensions), were 1.3 J/m² too high on average, and their differences hardly beat predicting none (1.15 against 1.26 J/m²). The work functions of 41 faces, nearly all of elements, were 0.31 eV off, and 0.11 eV too low on average. Works between other compounds, and the distance, are unchecked. About a fifth of the library was added after this comparison: most of its magnets, ordered alloys and semimetals, every crystal of over 24 atoms, and those with Pr, Nd or a noble gas.", "properties": {"work of separation": {"bar": "missed, with an error in a change of 1.18 J/m², against a bar of 0.45 and 1.44 for predicting no change", "least_change_taken_as_resolved": "1.45 J/m²"}, "contact potential": {"bar": "missed, with an error in a change of 0.41 eV, against a bar of 0.30 and 0.82 for predicting no change", "least_change_taken_as_resolved": "0.45 eV"}}}, "warnings": ["Nothing tests how far the two crystals would react in time, or whether this interface could be grown. Other faces, endings or oxygen contents can give very different values."], "caution": "Some of these results are doubtful; see the notes after them.", "substrate": {"formula": "V3Sn", "space_group": "Pm-3n", "lattice_lengths_A": [4.928, 4.928, 4.928], "face": "(100)", "cells_in_the_ending": 1, "outer_planes_before_relaxing": "V, V₂Sn at 1.2 Å, V at 2.5 Å", "on_the_relaxed_bare_face": "each element's outermost atom lies at a depth of 0.0 Å for V and 0.8 Å for Sn", "bare_work_function_eV": 3.71}, "film": {"formula": "Y4C5", "space_group": "Pbam", "lattice_lengths_A": [6.567, 11.939, 3.661], "face": "(110)", "cells_in_the_ending": 1, "outer_planes_before_relaxing": "C, C at 0.4 Å, Y₂ at 0.8 Å, YC at 1.3 Å", "on_the_relaxed_bare_face": "each element's outermost atom lies at a depth of 0.0 Å for C and 0.6 Å for Y", "note": "The lattice lengths are the unstrained crystal's, and the bare levels the strained film's.", "bare_work_function_eV": 3.7}, "fit": "2 cells of Y₄C₅(110) on 4 of V₃Sn(100), with [001] along [011], in 97.1 Å² and 152 atoms; the film is strained by +2.3% and −4.8% in the plane and +0.9% along its normal", "values": {"work_of_separation_J_per_m2": 2.69, "shortest_distance_across_A": 1.94, "contact_potential_eV": -0.01}, "standard_errors": {}, "definitions": {"work_of_separation_J_per_m2": "The energy to part the interface into two relaxed slabs, with the film still strained.", "shortest_distance_across_A": "The shortest distance between an atom of the substrate and one of the film.", "contact_potential_eV": "The film's work function less the substrate's, on the bare faces that join."}, "search": ["the learned potential PET-MAD, with D3's dispersion, relaxed 32 placings of 2 pairs of endings, and has a work of separation of 2.96 J/m² for this one", "V₃Sn ends, before relaxing and in one cell of its face, in V, V₂Sn at 1.2 Å, V at 2.5 Å", "Y₄C₅ ends, before relaxing and in one cell of its face, in C, C at 0.4 Å, Y₂ at 0.8 Å, YC at 1.3 Å"], "other_endings": ["in the same DFT with V₃Sn ending in V₂Sn, V at 1.2 Å, V₂Sn at 2.5 Å, which ranks 0.34 J/m² behind: contact potential −0.75 eV and work of separation 2.33 J/m², with a bare work function of 4.45 eV for V₃Sn and C–V nearest across (its joined cell's furthest atom, of V, moved 0.62 Å)"], "bonding": "shortest distance across 1.94 Å (C–V, the film's atom first); contacts within 1.17 times their covalent radii and 0.7 Å of both atoms' shortest: C–V 14.4 per nm² at 1.94–2.48 Å, C–Sn 1.0 per nm² at 2.40 Å, Y–V 5.1 per nm² at 2.67–3.64 Å, Y–Sn 3.1 per nm² at 3.04–3.44 Å", "structure": {"cell_A": [[4.928, 4.928, 0.0], [-9.855, 9.855, 0.0], [0.0, 0.0, 35.84]], "symbols": "V V Sn V V V Sn V V V Sn V V V Sn V V V Sn V V V Sn V V V Sn V V V Sn V V V Sn V V V Sn V V V Sn V V V Sn V V V Sn V V V Sn V V V Sn V V V Sn V V V Sn V V V Sn V V V Sn V V V Sn V C C Y Y C Y C Y C C Y C Y C Y Y C C C C Y Y C Y C Y C C Y C Y C Y Y C C C C Y Y C Y C Y C C Y C Y C Y Y C C C C Y Y C Y C Y C C Y C Y C Y Y C C", "substrate_atoms": 80, "positions_from_the_learned_potential_A": [[-3.98, 4.91, 6.86], [-0.96, 4.91, 6.86], [-2.47, 7.37, 6.65], [-4.93, 7.38, 7.98], [-2.47, 6.18, 9.22], [-2.47, 8.58, 9.21], [-0.0, 9.84, 9.35], [-4.93, 7.38, 10.46], [-3.7, 4.93, 11.72], [-1.23, 4.93, 11.72], [-2.46, 7.39, 11.72], [-4.92, 7.4, 12.97], [-2.48, 6.17, 14.19], [-2.48, 8.57, 14.23], [-0.04, 9.85, 14.07], [-4.86, 7.36, 15.47], [-3.59, 4.8, 16.27], [-1.11, 4.82, 16.55], [-2.5, 7.31, 16.87], [-4.65, 5.9, 17.84], [-3.98, 9.84, 6.86], [-0.96, 9.84, 6.86], [-2.47, 12.3, 6.65], [-4.93, 12.31, 7.98], [-2.47, 11.11, 9.22], [-7.4, 8.58, 9.21], [-4.93, 9.84, 9.35], [-4.93, 12.31, 10.46], [-3.7, 9.86, 11.72], [-1.23, 9.86, 11.72], [-2.46, 12.32, 11.72], [-4.93, 12.33, 12.95], [-2.47, 11.14, 14.25], [-7.38, 8.57, 14.27], [-4.92, 9.84, 14.14], [-4.74, 12.27, 15.45], [-3.85, 9.98, 16.66], [-1.33, 9.74, 16.39], [-7.16, 7.4, 16.96], [-4.9, 12.58, 17.71], [-8.91, 9.84, 6.86], [-5.88, 9.84, 6.86], [-7.4, 12.3, 6.65], [-0.0, 2.45, 7.98], [-7.4, 11.11, 9.22], [2.46, 3.66, 9.21], [-4.93, 14.77, 9.35], [-0.0, 2.45, 10.46], [-8.62, 9.86, 11.72], [-6.16, 9.86, 11.72], [2.46, 2.46, 11.72], [0.01, 2.41, 12.94], [-7.4, 10.99, 14.03], [2.39, 3.7, 14.08], [4.89, 4.9, 14.31], [-0.01, 2.49, 15.39], [-8.6, 9.85, 16.84], [-5.92, 9.9, 16.66], [-7.28, 12.21, 16.4], [0.18, 2.78, 17.66], [0.95, 4.91, 6.86], [3.97, 4.91, 6.86], [2.46, 7.37, 6.65], [-0.0, 7.38, 7.98], [2.46, 6.18, 9.22], [-2.47, 3.66, 9.21], [-0.0, 4.91, 9.35], [-0.0, 7.38, 10.46], [1.23, 4.93, 11.72], [3.7, 4.93, 11.72], [2.46, 7.39, 11.72], [0.0, 7.37, 12.95], [2.43, 6.14, 14.15], [-2.48, 3.68, 14.15], [-0.03, 4.92, 14.11], [-0.11, 7.36, 15.45], [1.2, 4.84, 16.52], [3.67, 5.06, 17.37], [2.36, 7.32, 16.64], [-0.22, 8.22, 18.14], [-2.02, 2.95, 29.14], [-1.13, 2.05, 29.19], [-2.22, 10.52, 28.64], [-9.26, 10.16, 28.53], [-7.52, 8.43, 28.18], [-3.68, 4.59, 28.12], [-6.71, 7.62, 27.48], [2.28, 6.03, 27.44], [-0.95, 9.25, 27.03], [4.0, 4.29, 26.96], [-4.11, 12.41, 26.37], [-2.52, 3.44, 26.38], [-5.51, 6.42, 25.75], [-1.8, 2.72, 25.53], [0.06, 0.85, 25.22], [0.3, 8.01, 25.17], [-8.12, 9.03, 24.7], [-7.2, 8.11, 24.38], [-4.4, 5.35, 23.67], [-3.48, 4.44, 23.31], [-4.53, 12.83, 22.91], [-1.79, 2.73, 22.84], [0.07, 0.87, 22.57], [-6.09, 6.99, 22.32], [-9.11, 10.03, 21.66], [-0.06, 8.4, 21.63], [-3.28, 11.58, 21.22], [1.67, 6.61, 21.2], [3.37, 4.9, 20.62], [-4.68, 5.78, 20.21], [-7.92, 8.84, 19.97], [-4.56, 4.64, 19.43], [-2.27, 3.2, 19.53], [-2.13, 10.36, 19.45], [-0.66, 1.44, 18.97], [0.47, 0.77, 18.45], [0.44, 5.41, 29.14], [1.33, 4.51, 29.19], [-4.68, 8.06, 28.64], [-6.79, 12.63, 28.53], [-5.05, 10.89, 28.18], [-1.21, 7.06, 28.12], [-4.24, 10.09, 27.48], [-0.18, 3.56, 27.44], [-3.41, 6.79, 27.03], [1.54, 1.83, 26.96], [-6.57, 9.95, 26.37], [-0.06, 5.9, 26.38], [-3.04, 8.88, 25.75], [0.67, 5.18, 25.53], [2.52, 3.32, 25.22], [-2.17, 5.55, 25.17], [-5.65, 11.49, 24.7], [-4.74, 10.58, 24.38], [-1.93, 7.78, 23.74], [-1.03, 6.89, 23.32], [-7.0, 10.35, 22.92], [0.65, 5.18, 22.83], [2.47, 3.3, 22.59], [-3.61, 9.45, 22.38], [-6.69, 12.46, 21.69], [-2.55, 5.99, 21.63], [-5.75, 9.09, 21.19], [-0.83, 4.23, 21.14], [0.9, 2.46, 20.58], [-2.39, 8.23, 20.59], [-5.46, 11.24, 20.07], [-1.55, 7.84, 19.6], [0.26, 5.59, 19.42], [-4.52, 8.14, 19.38], [1.98, 3.98, 18.59], [3.25, 3.35, 18.51]], "relaxed_positions_A": [[-3.98, 4.91, 6.86], [-0.96, 4.91, 6.86], [-2.47, 7.37, 6.65], [-4.93, 7.38, 7.98], [-2.47, 6.18, 9.22], [-2.47, 8.58, 9.21], [-0.0, 9.84, 9.35], [-4.93, 7.38, 10.46], [-3.7, 4.93, 11.72], [-1.23, 4.93, 11.72], [-2.46, 7.39, 11.72], [-4.92, 7.37, 12.97], [-2.48, 6.16, 14.19], [-2.47, 8.54, 14.23], [-0.04, 9.83, 14.09], [-4.88, 7.37, 15.47], [-3.58, 4.81, 16.33], [-1.1, 4.81, 16.57], [-2.5, 7.3, 16.82], [-4.8, 6.0, 17.84], [-3.98, 9.84, 6.86], [-0.96, 9.84, 6.86], [-2.47, 12.3, 6.65], [-4.93, 12.31, 7.98], [-2.47, 11.11, 9.22], [-7.4, 8.58, 9.21], [-4.93, 9.84, 9.35], [-4.93, 12.31, 10.46], [-3.7, 9.86, 11.72], [-1.23, 9.86, 11.72], [-2.46, 12.32, 11.72], [-4.93, 12.34, 12.98], [-2.47, 11.16, 14.26], [-7.37, 8.55, 14.29], [-4.91, 9.83, 14.13], [-4.74, 12.25, 15.46], [-3.82, 9.94, 16.63], [-1.3, 9.77, 16.45], [-7.2, 7.41, 16.99], [-4.94, 12.58, 17.76], [-8.91, 9.84, 6.86], [-5.88, 9.84, 6.86], [-7.4, 12.3, 6.65], [-0.0, 2.45, 7.98], [-7.4, 11.11, 9.22], [2.46, 3.66, 9.21], [-4.93, 14.77, 9.35], [-0.0, 2.45, 10.46], [-8.62, 9.86, 11.72], [-6.16, 9.86, 11.72], [2.46, 2.46, 11.72], [0.01, 2.4, 12.96], [-7.37, 11.01, 14.06], [2.42, 3.69, 14.13], [4.92, 4.91, 14.32], [0.04, 2.51, 15.42], [-8.61, 9.84, 16.91], [-5.88, 9.86, 16.67], [-7.28, 12.17, 16.44], [0.18, 2.77, 17.7], [0.95, 4.91, 6.86], [3.97, 4.91, 6.86], [2.46, 7.37, 6.65], [-0.0, 7.38, 7.98], [2.46, 6.18, 9.22], [-2.47, 3.66, 9.21], [-0.0, 4.91, 9.35], [-0.0, 7.38, 10.46], [1.23, 4.93, 11.72], [3.7, 4.93, 11.72], [2.46, 7.39, 11.72], [0.0, 7.37, 12.96], [2.45, 6.15, 14.14], [-2.48, 3.65, 14.2], [-0.02, 4.92, 14.11], [-0.09, 7.36, 15.46], [1.19, 4.83, 16.54], [3.7, 5.07, 17.36], [2.39, 7.31, 16.65], [-0.24, 8.27, 18.19], [-2.03, 2.9, 29.24], [-1.14, 2.01, 29.3], [-2.22, 10.48, 28.75], [-9.26, 10.12, 28.63], [-7.52, 8.38, 28.28], [-3.68, 4.55, 28.23], [-6.71, 7.58, 27.58], [2.27, 5.99, 27.55], [-0.95, 9.21, 27.13], [4.0, 4.25, 27.06], [-4.11, 12.37, 26.48], [-2.52, 3.4, 26.49], [-5.51, 6.38, 25.86], [-1.8, 2.67, 25.63], [0.05, 0.81, 25.33], [0.29, 7.97, 25.27], [-8.12, 8.99, 24.81], [-7.2, 8.07, 24.48], [-4.42, 5.3, 23.82], [-3.52, 4.41, 23.37], [-4.56, 12.81, 22.97], [-1.82, 2.7, 22.89], [0.03, 0.86, 22.65], [-6.09, 6.96, 22.37], [-9.14, 10.0, 21.75], [-0.05, 8.34, 21.68], [-3.29, 11.55, 21.32], [1.66, 6.58, 21.25], [3.36, 4.86, 20.62], [-4.74, 5.76, 20.3], [-7.95, 8.8, 20.05], [-4.59, 4.68, 19.46], [-2.28, 3.14, 19.58], [-2.17, 10.35, 19.51], [-0.66, 1.43, 19.02], [0.46, 0.74, 18.54], [0.44, 5.37, 29.24], [1.33, 4.47, 29.3], [-4.68, 8.01, 28.75], [-6.8, 12.59, 28.63], [-5.06, 10.85, 28.28], [-1.22, 7.02, 28.23], [-4.25, 10.05, 27.58], [-0.19, 3.52, 27.55], [-3.42, 6.74, 27.13], [1.54, 1.79, 27.06], [-6.57, 9.9, 26.48], [-0.06, 5.86, 26.49], [-3.05, 8.84, 25.86], [0.66, 5.14, 25.63], [2.52, 3.27, 25.33], [-2.17, 5.51, 25.27], [-5.66, 11.45, 24.81], [-4.74, 10.53, 24.48], [-1.93, 7.76, 23.86], [-1.04, 6.87, 23.39], [-7.03, 10.34, 22.97], [0.65, 5.15, 22.89], [2.45, 3.3, 22.66], [-3.62, 9.42, 22.43], [-6.69, 12.44, 21.77], [-2.56, 5.94, 21.73], [-5.76, 9.05, 21.24], [-0.85, 4.21, 21.21], [0.88, 2.46, 20.63], [-2.42, 8.2, 20.63], [-5.49, 11.24, 20.13], [-1.56, 7.84, 19.65], [0.24, 5.56, 19.48], [-4.54, 8.11, 19.46], [1.91, 3.91, 18.64], [3.21, 3.35, 18.51]], "largest_force_eV_per_A": 0.069}, "notes_on_the_results": {"warnings": ["The joined cell has rearranged, moving an atom of V in V₃Sn by 1.4 Å, and another search could end elsewhere."]}, "run_times": ["structure search with the learned potential PET-MAD and D3 (152 atoms): 401 s on 16 vCPUs (AMD EPYC).", "r²SCAN+rVV10 relaxation of a slab in our DFT code, 6 runs (72 to 152 atoms): 147 to 1,777 s each on 16 vCPUs (AMD EPYC, Intel Xeon).", "r²SCAN+rVV10 single point of a slab in our DFT code, 5 runs (72 to 152 atoms): 34 to 228 s each on 16 vCPUs (AMD EPYC)."]}